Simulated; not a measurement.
{"formula": "K3YAc2Se6", "space_group": "C2/m", "property": "electric field gradients and quadrupole couplings", "method": {"name": "r²SCAN+rVV10", "program": "dft", "known_error": "In our tests on 74 crystals, 83 quadrupole couplings of various elements lay typically 10% from the measured ones, and within 25% four times in five, though small ones can be far off."}, "notes": ["The gradients are for atoms at rest. Vzz is the tensor's principal value of largest size. A coupling is the size of eQVzz/h, for the isotope's tabulated quadrupole moment Q (Stone, IAEA, INDC(NDS)-0833, 2021). A site's number counts its element's sites in the structure's order.", "We haven't compared a gradient at Ac with measurement, so the known error doesn't cover it.", "The values leave out spin–orbit coupling.", "The remaining notes are on the crystal's structure and ground state.", "The gap in r²SCAN+rVV10 is typically 20 to 30% too narrow, by our tests.", "With spin–orbit coupling a gap in r²SCAN+rVV10 is usually too narrow, so it needn't be nearer the real one than the gap without."], "caution": "Some of these results are doubtful; see the notes after them.", "values": {"sites": {"K1": {"Vzz_1e21_V_per_m2": -1.0, "asymmetry": 0.89, "Vzz_axis": "at 17° to its shortest bond (to Se)", "isotope": "39K", "quadrupole_coupling_size_MHz": 1.46, "highest_NQR_line_MHz": 0.819}, "K2": {"Vzz_1e21_V_per_m2": -0.96, "asymmetry": 0.74, "Vzz_axis": "at 46° to its shortest bond (to Se)", "isotope": "39K", "quadrupole_coupling_size_MHz": 1.4, "highest_NQR_line_MHz": 0.762}, "Y": {"Vzz_1e21_V_per_m2": 2.5, "asymmetry": 0.33}, "Ac": {"Vzz_1e21_V_per_m2": 9.89, "asymmetry": 0.53}, "Se1": {"Vzz_1e21_V_per_m2": 4.1, "asymmetry": 0.59}, "Se2": {"Vzz_1e21_V_per_m2": -1.01, "asymmetry": 0.37}, "Se3": {"Vzz_1e21_V_per_m2": -5.2, "asymmetry": 0.73}}}, "structure": {"cell": {"a": 19.822, "b": 4.426, "c": 9.162, "beta": 105.79}, "sites": [["K", "2a", 0, 0, 0], ["K", "4i", 0.3326, 0, 0.6655], ["Y", "2c", 0, 0, 0.5], ["Ac", "4i", 0.3366, 0, 0.1723], ["Se", "4i", 0.1522, 0, 0.5876], ["Se", "4i", 0.1726, 0, 0.0702], ["Se", "4i", 0.4976, 0, 0.2859]], "relaxed_in": "r²SCAN+rVV10", "starting_structure": "a calculated one from the Alexandria database"}, "ground_state": {"method": "r²SCAN+rVV10", "program": "dft", "energy_above_hull_meV_per_atom": 18, "magnetic_order": "none"}, "notes_on_the_results": {"notes": ["Where the asymmetry is near 1, Vzz's sign and axis say little."]}, "run_times": {"this_property": ["r²SCAN+rVV10 single point with electric field gradients (12 atoms, 108 k-points): 17 s on 16 vCPUs (Intel Xeon)."]}}